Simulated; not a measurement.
{"formula": "ScIn(BO3)2", "space_group": "R-3", "property": "refractive index and optical absorption", "method": {"name": "r²SCAN by independent particles, moved to HSE06's gap, without excitons, local fields, phonons or spin–orbit coupling", "program": "dft", "known_error": "In our tests on 54 crystals with direct gaps over 1.2 eV, it missed the refractive index measured below the gap by 3% on average, while Abbe numbers were about a quarter too high, and absorption near the edge was often only half the measured."}, "notes": ["The remaining notes are on the crystal's structure and ground state.", "The gap in r²SCAN is typically 20 to 30% too narrow, by our tests."], "structure": {"cell": {"a": 4.804, "c": 15.387}, "sites": [["Sc", "3a", 0, 0, 0], ["In", "3b", 0, 0, 0.5], ["B", "6c", 0, 0, 0.2503], ["O", "18f", 0.0084, 0.2907, 0.7493]], "relaxed_in": "r²SCAN", "starting_structure": "a calculated one, made by putting other elements into a structure from the Materials Project or the Crystallography Open Database and relaxing it with the learned potential PET-OMat"}, "values": {"refractive_index_at_long_wavelengths": 1.82, "electronic_permittivity": 3.31, "refractive_index_at_589_nm": 1.84, "refractive_index_at_589_nm_by_polarisation": {"across c": 1.87, "along c": 1.79}, "birefringence_at_long_wavelengths": 0.07, "birefringence_at_589_nm": 0.073, "abbe_number": 51, "onset_of_direct_absorption_at_1_per_μm_eV": 6.31, "onset_above_band_gap_eV": 0.33, "onset_of_direct_absorption_at_10_per_μm_eV": 6.45, "direct_absorption_at_589_nm_per_μm": 0, "efficiency_of_an_ideal_solar_cell_0.5_μm_thick_by_direct_absorption_percent": 0.0}, "ground_state": {"method": "r²SCAN", "program": "dft", "energy_above_hull_meV_per_atom": 0, "magnetic_order": "none"}, "notes_on_the_results": {"notes": ["Every transition is moved up by 1.14 eV, which makes the least direct gap 6.28 eV, as in HSE06. The band gap in HSE06 is 5.98 eV, and without phonons nothing is absorbed between the two.", "The transition across r²SCAN's least direct gap, at Γ, is allowed: its Kane energy 2|p|²/m is 1.96 eV, as a mean over polarisations (2.9 across c and 0.00 along c). That is summed over the 2 transitions within about 0.03 eV of the lowest.", "The polarisations' onsets lie close together: their spread, from where one reaches 1 per μm to where all do, is 0.01 eV.", "Up to 13 eV, the mean ε₂, smoothed, has 5 peaks, of which the lowest in energy and the most prominent are 3.5 at 7.9 eV, 4.1 at 10.1 eV, 4.0 at 10.7 eV and 4.0 at 11.4 eV.", "The onsets share the error of HSE06's gap. In our tests on crystals other than halides to which it gave 4 to 6 eV, HSE06 missed 14 measured band gaps by 0.4 eV on average, nearly always too narrow, and 28 edges of absorption by as much, either way."]}, "run_times": {"this_property": ["HSE06 single point with band energies (10 atoms, 4×4×4 k-mesh, bands at 1 k-point): 11 s on 16 vCPUs (AMD EPYC).", "r²SCAN single point with independent-particle optics, 2 runs (10 atoms, 196 k-points): 9 s (1 k-point for the optics, 23 empty bands) and 1.9 min (31 empty bands) on 4 vCPUs (AMD EPYC).", "Together these used 11 vCPU-minutes."]}}